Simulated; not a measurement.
{"formula": "NiF3", "space_group": "C2", "property": "orbital make-up of the electronic states", "method": {"name": "r²SCAN+U (U = 2.4 eV on Ni), with Löwdin's projections of the states", "program": "our DFT code", "known_error": "In our tests on eleven compounds of Cr to Ni, VASP's U, which acts on other orbitals than our DFT code's, gave the d states 1 to 9 points more of the valence edge, in one made the lowest empty state another band's, and moved the d states' centre up by up to 0.4 eV and the anion's p down by up to 0.6 in the five where those were compared, while another choice of orbitals often changes a share by 10 to 60% of itself."}, "notes": ["Our DFT code projects the states on free atoms' orbitals, made orthogonal by Löwdin's method, and our own script averages over energy, so counts and shares are approximate.", "A shell's centre is the mean energy of the middle 80% of its filled states, over all its element's atoms, and its marks are the means around their 10% and 90% points. Its count includes its share of the bonds, so a formally empty shell has one too.", "What a shell has below the lowest energy that is counted, as in the 2s bands of N, O and F, is left out, so its count can be short.", "Energies are from the valence-band top, and states are counted down to −12 eV. A shell may have gaps between its marks, so its centre is a mean and needn't be a level. Weight in a distant band can pull a mark far out, and the centre too.", "The U lowers the filled states of the shell that it acts on and raises the empty ones, so these figures depend on its size.", "The shares of the highest filled and the lowest empty state are means over any states that are degenerate with them. Those within 0.3 eV can differ, since a flatter band nearby can outweigh that state.", "The rest of the states lies in shells that aren't named, such as most elements' outer s, or in no orbital, as between the atoms. Most metals' empty p shells aren't projected on, so their neighbours' counts and shares take in part of that weight.", "The remaining notes are on the crystal's structure and ground state.", "In our tests on five chlorides and bromides, the gap in r²SCAN with a U was up to 1.5 eV too narrow. We have tested no fluoride, whose gap may be several eV too narrow.", "r²SCAN+U can choose the wrong magnetic order, or give one to a crystal that really has none.", "With a U, an order of the d orbitals can distort a crystal far more than it really does."], "caution": "The crystal's structure or ground state is in some doubt; see the notes after the results.", "values": {"filled_shells": {"Ni 3d": {"electrons_per_atom": 7.8, "centre_eV": -3.59, "lower_mark_eV": -6.3, "upper_mark_eV": -1.0}, "F 2p": {"electrons_per_atom": 5.6, "centre_eV": -2.71, "lower_mark_eV": -5.4, "upper_mark_eV": -0.9}}, "shares_within_0.3_eV_of_the_valence_band_top_percent": {"F 2p": 60, "Ni 3d": 38, "the rest": 2}, "shares_within_0.3_eV_of_the_conduction_band_bottom_percent": {"Ni 3d": 64, "F 2p": 34, "the rest": 2}, "shares_of_the_highest_filled_state_percent": {"F 2p": 58, "Ni 3d": 39, "the rest": 2}, "shares_of_the_lowest_empty_state_percent": {"Ni 3d": 62, "F 2p": 35, "the rest": 2}, "other_spins_edge_below_the_valence_band_top_eV": 0.57, "other_spins_edge_above_the_conduction_band_bottom_eV": 2.08, "top_and_bottom_have_opposite_spins": false}, "structure": {"cell": {"a": 8.182, "b": 4.883, "c": 6.74, "beta": 91.91}, "sites": [["Ni", "2a", 0, 0, 0], ["Ni", "4c", 0.163, 0.4871, 0.3398], ["F", "2b", 0, 0.614, 0.5], ["F", "4c", 0.0116, 0.313, 0.1827], ["F", "4c", 0.1312, 0.8163, 0.1802], ["F", "4c", 0.1816, 0.8819, 0.8275], ["F", "4c", 0.1863, 0.1543, 0.5034]], "relaxed_in": "r²SCAN+U (U = 2.4 eV on Ni)", "starting_structure": "a calculated one from the Open Quantum Materials Database"}, "ground_state": {"method": "r²SCAN+U", "program": "our DFT code", "energy_above_hull_meV_per_atom": 76, "magnetic_order": "ferrimagnetic"}, "notes_on_the_results": {"notes": ["The remaining notes are on the crystal's structure and ground state.", "The crystal's relaxation began in space group P321 with 12 atoms in the primitive cell, and didn't keep that symmetry.", "The crystal lies 76 meV per atom above another structure of this formula, one from the Materials Project in space group R-3.", "Against the structure on which the magnetic orders were first compared, the lowest one's relaxation strains the crystal by up to 2.8% and shifts atoms by up to 0.13 Å.", "The electrons with a U may settle in several states, and this is the lowest that a search found in this cell."]}, "run_times": {"this_property": ["Our DFT code, r²SCAN+U single point with density of states (24 atoms, 196 k-points, 1,152-point k-mesh for the density of states, spin-polarised): 12 min on 16 vCPUs (Intel Xeon)."]}}